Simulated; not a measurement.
{"formula": "SrLa7Cu4Sn4O24", "space_group": "Pm", "property": "altermagnetism and spin splitting", "method": {"name": "r²SCAN", "program": "The DFT code and BoltzTraP2 26.3.1", "known_error": "Its classing of a given order agreed with a second analysis for all 137 antiferromagnets in our tests, and r²SCAN overstated the largest splitting by 40% in the one metal that we set against photoemission (Yang et al., arXiv:2405.12575)."}, "notes": ["These values belong to the calculated collinear order, which may well not be the real one, and another order would have others.", "The remaining notes are on the crystal's structure and ground state.", "Without a U, r²SCAN can turn an insulating oxide or halide with moments into a metal.", "r²SCAN can give a metal moments that are too large, or that the real one lacks, and can choose the wrong order."], "structure": {"cell": {"a": 7.818, "b": 7.821, "c": 8.425, "beta": 91.08}, "sites": [["Sr", "1a", -0.0016, 0, 0.0006], ["La", "1a", 0.0039, 0, 0.4399], ["La", "1a", 0.49, 0, 0.4325], ["La", "1a", 0.5081, 0, 0.9926], ["La", "1b", 0.4468, 0.5, 0.02], ["La", "1b", 0.4472, 0.5, 0.4686], ["La", "1b", 0.9392, 0.5, 0.475], ["La", "1b", 0.9562, 0.5, 0.0337], ["Cu", "2c", 0.2242, 0.2493, 0.2311], ["Cu", "2c", 0.7245, 0.2497, 0.2322], ["Sn", "2c", 0.2224, 0.2489, 0.7341], ["Sn", "2c", 0.7246, 0.2497, 0.7344], ["O", "1a", 0.2069, 0, 0.2227], ["O", "1a", 0.258, 0, 0.8107], ["O", "1a", 0.6477, 0, 0.7], ["O", "1a", 0.7477, 0, 0.2631], ["O", "1b", 0.1934, 0.5, 0.6523], ["O", "1b", 0.2496, 0.5, 0.2509], ["O", "1b", 0.6975, 0.5, 0.2095], ["O", "1b", 0.803, 0.5, 0.7655], ["O", "2c", 0.1765, 0.3048, 0.9648], ["O", "2c", 0.2764, 0.2024, 0.5018], ["O", "2c", 0.4742, 0.2237, 0.1977], ["O", "2c", 0.4746, 0.3037, 0.7915], ["O", "2c", 0.6778, 0.2961, 0.4971], ["O", "2c", 0.761, 0.211, 0.9716], ["O", "2c", 0.9721, 0.2017, 0.6655], ["O", "2c", 0.9744, 0.2785, 0.2698]], "relaxed_in": "r²SCAN", "starting_structure": "a calculated one from the Materials Project"}, "values": {"is_altermagnet": true, "largest_spin_moment_within_a_sphere_μB": 0.58, "wave_type": "d", "mean_splitting_in_the_top_1_eV_of_filled_states_eV": 0.008, "mean_splitting_in_the_bottom_1_eV_of_empty_states_eV": 0.008, "largest_splitting_in_those_filled_states_eV": 0.037, "largest_spin_polarisation_of_a_current_percent": 6, "is_clearly_below_other_sorts_of_order": false, "best_other_order_less_best_altermagnet_meV_per_magnetic_atom": 0.6}, "ground_state": {"method": "r²SCAN", "program": "dft", "energy_above_hull_meV_per_atom": 27, "magnetic_order": "antiferromagnetic"}, "notes_on_the_results": {"notes": ["In the calculated order, spins are opposed in all of the Cu1–Cu1 pairs at 3.90 Å and in all of the Cu1–Cu2 pairs at 3.91 Å. An element's sites are numbered as they come in the structure. The real crystal's pattern can be another.", "It is an altermagnet, of d-wave type. No translation or inversion takes one spin's atoms to the other's, but a mirror does. So the two spins' bands are split, with a sign that changes across two surfaces through Γ. Of the orders that were searched, the best that isn't an altermagnet lies within 4 meV per Cu of it, which is too close to rank. That compares the best order of each sort on the structure and k-points of the search's rougher runs, and so leaves out what each gains by relaxing. The two oppose about the same shares of the near pairs of spins, so a list of orders by those shares may show them as one. An order that alternates from cell to cell is no altermagnet. For each of the 7 distinct ways to double the cell, the one that is most like this order was also run, with no atom moved from this order's own relaxed structure. The lowest of those, which alternates across the (001) planes, lies within 4 meV per Cu of it, which is too close to rank. The energy that is given for the best other order counts the lowest of the doubled cells too.", "The splittings leave out spin–orbit coupling, and are between each band and the same band of the other spin at its k-point. A mean splitting is over a mesh of 251 k-points that is skewed to keep off the planes where symmetry allows no splitting. The largest splitting found in the top 1 eV of the filled states is 0.037 eV, between −0.09 and −0.05 eV from the Fermi level, at a point near k = (0.4, 0.35, 0.26). Bands are paired in order of energy, which understates a splitting where they cross. By BoltzTraP2, at 300 K and with one relaxation time for both spins, a current is polarised by up to 6%, one way roughly along [1 1 0] and the other way roughly along [1 −1 0]. Here k is in the reciprocal axes of the conventional cell.", "The remaining notes are on the crystal's structure and ground state.", "The ground state's Fermi level lies about 0.2 eV below a gap of about 0.5 eV, with 1 hole between them for every 40 atoms."]}, "run_times": {"this_property": ["r²SCAN single point with band energies (40 atoms, 192 k-points, bands at 125 k-points, spin-polarised): 6.9 min on 16 vCPUs (AMD EPYC).", "BoltzTraP2, band interpolation and Boltzmann transport for one spin (40 atoms, 4 bands, 202 irreducible k-points): 2 s on 16 vCPUs (Intel Xeon).", "r²SCAN single point, 10 runs (spin-polarised): from 1.7 min to 3.5 min (both of those: 80 atoms, 48 k-points) on 16 vCPUs (AMD EPYC), summing to 24 min.", "Together these used 8.2 vCPU-hours."]}}